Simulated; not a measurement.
{"material": "Ni₃Al with Pd on 3 of 15 Ni sites", "family": "alloyed compounds of solder joints and wire bonds", "design": {"compound": "Ni3Al", "pad_additive": "Pd", "pad_percent": 20, "solder_additive": "none", "solder_percent": 10}, "formula": "Ni12Pd3Al5", "started_from": "a structure of the plain compound from a list of calculated crystals, which a learned potential may have relaxed", "space_group_of_that_start": "Pm-3m", "method": "r²SCAN, at 0 K, with the cell and atoms relaxed and without spin–orbit coupling", "check_against_measurements": {"summary": "For plain compounds the change of volume passed its check against diffraction, where differences between two missed by 1.6 percentage points (root mean square, 106 crystals), or 2.1 for those of Fe and Co (19). So did an additive's effect on it in alloys without Fe or Co, missing by 0.8 in 10 series. The heat was compared with calorimetry on 52 crystals, and on 11 additions, whose effects it missed by 3.7 kJ for each mole of atoms, against a bar of 2.5, and the energy above rivals is unchecked.", "properties": {"change of volume": {"bar": "missed, with an error in an additive's effect of 1.01 percentage points in alloys with Fe or Co, the only ones that missed, against a bar of 1 and 1.7 for predicting no change", "least_change_taken_as_resolved": "2.2 percentage points"}, "heat of reaction": {"bar": "missed, with an error in a change of 11 kJ for each mole of atoms, against a bar of 8 and 27 for predicting no change", "least_change_taken_as_resolved": "11.1 kJ/mol of atoms"}}}, "warnings": "The compound is in the lowest of the ordered structures that were tried, which isn't always the one that is known, and it may form only when hot or under pressure. Most measured compounds of Cu, Ni, Fe and Co give out more heat than is calculated, so a positive heat needn't mean that one doesn't form. The rivals are the elements and a list of binary compounds, calculated in the same way, with no solid solutions or ternary compounds. Phonons aren't tested.", "volume_change_on_forming_from_the_solid_elements_percent": -6.44, "heat_of_formation_kJ_per_mole_of_atoms": -42.09, "energy_above_its_rivals_kJ_per_mole_of_atoms": 4.77, "rivals_lowest_mixture_by_shares_of_the_atoms": {"Ni": 0.075, "Ni3Al": 0.7, "Pd2Al": 0.225}, "largest_move_of_an_atom_on_relaxing_angstrom": 0.13, "largest_strain_of_the_cells_shape_percent": 0.5, "passes_the_test_of_stability": true, "test_of_stability": "On relaxing, no atom moves by over 0.6 Å and the cell's shape strains by at most 12%. The crystal also lies at most 5 kJ for each mole of atoms above its rivals, or, if the compound without additives already lies above its own rivals, at most 5 kJ more than that.", "volume_cubic_angstrom_per_atom": 11.72, "density_g_per_cm3": 8.207, "structure_before_relaxing": {"cell_angstrom": [[5.0989, 0.0, 0.0], [0.0, 6.2449, 0.0], [-2.5495, -2.0816, 7.3597]], "symbols": ["Al", "Ni", "Ni", "Ni", "Al", "Ni", "Ni", "Ni", "Al", "Ni", "Ni", "Pd", "Al", "Ni", "Pd", "Ni", "Al", "Ni", "Ni", "Pd"], "fractional_positions": [[0.0, 0.0, 0.0], [0.1, 0.9, 0.7], [0.2, 0.3, 0.9], [0.5, 0.0, 0.0], [0.8, 0.2, 0.6], [0.9, 0.1, 0.3], [0.0, 0.5, 0.5], [0.3, 0.2, 0.6], [0.6, 0.4, 0.2], [0.7, 0.3, 0.9], [0.8, 0.7, 0.1], [0.1, 0.4, 0.2], [0.4, 0.6, 0.8], [0.5, 0.5, 0.5], [0.6, 0.9, 0.7], [0.9, 0.6, 0.8], [0.2, 0.8, 0.4], [0.3, 0.7, 0.1], [0.4, 0.1, 0.3], [0.7, 0.8, 0.4]]}, "structure_after_relaxing": {"cell_angstrom": [[5.0912, -0.0123, -0.0103], [-0.0151, 6.2478, -0.0189], [-2.5554, -2.0987, 7.3804]], "symbols": ["Al", "Ni", "Ni", "Ni", "Al", "Ni", "Ni", "Ni", "Al", "Ni", "Ni", "Pd", "Al", "Ni", "Pd", "Ni", "Al", "Ni", "Ni", "Pd"], "fractional_positions": [[0.00516, 0.00453, 0.00453], [0.1046, 0.8987, 0.70848], [0.1974, 0.29781, 0.89351], [0.497, 0.00769, 0.00673], [0.80249, 0.19894, 0.60027], [0.89976, 0.10292, 0.30027], [0.00838, 0.49443, 0.51036], [0.29427, 0.20043, 0.59981], [0.59656, 0.39368, 0.19418], [0.69178, 0.30815, 0.89688], [0.7938, 0.7087, 0.08616], [0.10089, 0.41044, 0.20176], [0.39673, 0.59441, 0.80046], [0.50735, 0.48561, 0.50736], [0.60095, 0.89855, 0.70823], [0.9056, 0.59172, 0.80028], [0.20014, 0.80845, 0.40005], [0.29478, 0.70626, 0.08768], [0.40041, 0.10039, 0.30146], [0.70194, 0.7882, 0.39153]]}, "additives_sites": "One ordered arrangement, the lowest that the learned potential PET-MAD found on relaxing candidates. It also gave the starting volume.", "moments_from_a_parallel_start_bohr_magnetons": [-0.03, 0.41, 0.41, 0.43, -0.03, 0.38, 0.43, 0.42, -0.03, 0.4, 0.4, 0.07, -0.03, 0.42, 0.08, 0.48, -0.03, 0.4, 0.38, 0.07], "unused_percentage": "Where the design's additive is \"none\", nothing is added, and the percentage beside it has no effect.", "run_times": ["search of arrangements with the learned potential PET-MAD (20 atoms): 52 s on 16 vCPUs (AMD EPYC).", "r²SCAN relaxation of the cell (20 atoms): 2,217 s on 16 vCPUs (Intel Xeon).", "r²SCAN relaxation of the cell (20 atoms): 1,753 s on 60 vCPUs (Intel Xeon)."]}